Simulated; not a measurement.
{"formula": "Cu2ZnGeSe4", "space_group": "I-4", "property": "electric field gradients and quadrupole couplings", "method": {"name": "r²SCAN", "program": "dft", "known_error": "In our tests on 74 crystals, 83 quadrupole couplings of various elements lay typically 10% from the measured ones, and within 25% four times in five, though small ones can be far off."}, "notes": ["The gradients are for atoms at rest. Vzz is the tensor's principal value of largest size. A coupling is the size of eQVzz/h, for the isotope's tabulated quadrupole moment Q (Stone, IAEA, INDC(NDS)-0833, 2021). A site's number counts its element's sites in the structure's order.", "The remaining notes are on the crystal's structure and ground state.", "r²SCAN puts Cu's and Ag's filled d levels too high, so such a compound's gap is typically 0.6 to 1.1 eV too narrow, and can close."], "structure": {"cell": {"a": 5.599, "c": 11.109}, "sites": [["Cu", "2a", 0, 0, 0], ["Cu", "2c", 0, 0.5, 0.25], ["Zn", "2b", 0, 0, 0.5], ["Ge", "2d", 0, 0.5, 0.75], ["Se", "8g", 0.2462, 0.2452, 0.1256]], "relaxed_in": "r²SCAN", "starting_structure": "a calculated one from the Open Quantum Materials Database"}, "values": {"sites": {"Cu1": {"Vzz_1e21_V_per_m2": -1.0, "asymmetry": 0.0, "Vzz_axis": "along c", "isotope": "63Cu", "quadrupole_coupling_size_MHz": 5.33, "highest_NQR_line_MHz": 2.67}, "Cu2": {"Vzz_1e21_V_per_m2": 2.44, "asymmetry": 0.0, "Vzz_axis": "along c", "isotope": "63Cu", "quadrupole_coupling_size_MHz": 13.0, "highest_NQR_line_MHz": 6.48}, "Zn": {"Vzz_1e21_V_per_m2": -0.54, "asymmetry": 0.0, "isotope": "67Zn", "quadrupole_coupling_size_MHz": 1.6, "highest_NQR_line_MHz": 0.48}, "Ge": {"Vzz_1e21_V_per_m2": -0.076, "asymmetry": 0.0, "isotope": "73Ge", "quadrupole_coupling_size_MHz": 0.359, "highest_NQR_line_MHz": 0.06}, "Se": {"Vzz_1e21_V_per_m2": 28.3, "asymmetry": 0.25}}}, "ground_state": {"method": "r²SCAN", "program": "dft", "energy_above_hull_meV_per_atom": 3, "magnetic_order": "none"}, "notes_on_the_results": {"notes": ["By Löwdin's projections, Cu1's d orbitals hold 9.81 electrons, and dxy + dx²−y² − (dxz + dyz)/2 − dz² is −0.01, with z along the axis of Vzz; Cu2's d orbitals hold 9.82 electrons, and dxy + dx²−y² − (dxz + dyz)/2 − dz² is +0.03, with z along the axis of Vzz. These counts move charge from anions to cations, so they compare only between sites with like neighbours, and to about 0.03 electron. A positive imbalance makes Vzz more positive, but uneven p orbitals, which aren't counted, often outweigh it."]}, "run_times": {"this_property": ["r²SCAN single point with electric field gradients (8 atoms, 245 k-points): 29 s on 4 vCPUs (Intel Xeon).", "r²SCAN single point (8 atoms, 245 k-points): 44 s on 4 vCPUs (Intel Xeon).", "Together these used 4.9 vCPU-minutes."]}}